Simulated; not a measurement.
{"formula": "C10H12INO6S", "space_group": "P1", "property": "orbital make-up of the electronic states", "method": {"name": "r²SCAN+rVV10, with Löwdin's projections of the states", "program": "our DFT code", "known_error": "In our tests on 61 crystals, our DFT code and VASP agreed within 0.05 eV on a centre and 1 point on a share nine times in ten, but another choice of orbitals often changes a share by 10 to 60% of itself, and typically moves a centre by 0.1 eV, or by 0.3 for an early metal's d and 0.7 for a metal's p."}, "notes": ["Our DFT code projects the states on free atoms' orbitals, made orthogonal by Löwdin's method, and our own script averages over energy, so counts and shares are approximate.", "A shell's centre is the mean energy of the middle 80% of its filled states, over all its element's atoms, and its marks are the means around their 10% and 90% points. Its count includes its share of the bonds, so a formally empty shell has one too.", "Energies are from the valence-band top, and states are counted down to −12 eV. A shell may have gaps between its marks, so its centre is a mean and needn't be a level. Weight in a distant band can pull a mark far out, and the centre too.", "The shares of the highest filled and the lowest empty state are means over any states that are degenerate with them. Those within 0.3 eV can differ, since a flatter band nearby can outweigh that state.", "The rest of the states lies in shells that aren't named, such as most elements' outer s, or in no orbital, as between the atoms.", "These states are calculated without spin–orbit coupling, which would split I 5p.", "The remaining notes are on the crystal's structure and ground state.", "In a crystal of molecules, the gap in r²SCAN+rVV10 was typically 35 to 45% narrower than by G₀W₀ in our tests."], "caution": "Some of these results are doubtful; see the notes after them.", "values": {"filled_shells": {"C 2p": {"electrons_per_atom": 2.8, "centre_eV": -4.34, "lower_mark_eV": -8.8, "upper_mark_eV": -0.8}, "H 1s": {"electrons_per_atom": 0.7, "centre_eV": -4.89, "lower_mark_eV": -9.6, "upper_mark_eV": -2.3}, "O 2p": {"electrons_per_atom": 4.7, "centre_eV": -2.73, "lower_mark_eV": -6.5, "upper_mark_eV": -0.5}, "N 2p": {"electrons_per_atom": 3.9, "centre_eV": -4.17, "lower_mark_eV": -9.1, "upper_mark_eV": -0.2}, "S 3p": {"electrons_per_atom": 1.6, "centre_eV": -6.89, "lower_mark_eV": -10.3, "upper_mark_eV": -3.6}, "I 5p": {"electrons_per_atom": 2.6, "centre_eV": -4.66, "lower_mark_eV": -7.5, "upper_mark_eV": -2.0}}, "shares_within_0.3_eV_of_the_valence_band_top_percent": {"O 2p": 51, "C 2p": 22, "N 2p": 18, "I 5p": 2, "H 1s": 1, "the rest": 5}, "shares_within_0.3_eV_of_the_conduction_band_bottom_percent": {"C 2p": 58, "I 5p": 16, "O 2p": 13, "N 2p": 2, "S 3p": 1, "the rest": 8}, "shares_of_the_highest_filled_state_percent": {"O 2p": 57, "C 2p": 18, "N 2p": 13, "I 5p": 4, "H 1s": 1, "the rest": 7}, "shares_of_the_lowest_empty_state_percent": {"C 2p": 50, "I 5p": 22, "O 2p": 16, "N 2p": 2, "S 3p": 1, "the rest": 9}}, "structure": {"cell": {"a": 7.275, "b": 7.991, "c": 11.037, "alpha": 100.48, "beta": 96.08, "gamma": 99.83}, "sites": [["C", "1a", 0, 0, 0], ["C", "1a", 0.0068, 0.0357, 0.1287], ["C", "1a", 0.094, 0.5329, 0.6276], ["C", "1a", 0.1209, 0.6536, 0.5354], ["C", "1a", 0.2167, 0.9478, 0.5198], ["C", "1a", 0.273, 0.4627, 0.6528], ["C", "1a", 0.3766, 0.049, 0.8692], ["C", "1a", 0.4076, 0.9326, 0.9614], ["C", "1a", 0.4444, 0.6489, 0.9767], ["C", "1a", 0.567, 0.1197, 0.8334], ["C", "1a", 0.5901, 0.6799, 0.322], ["C", "1a", 0.6164, 0.5461, 0.382], ["C", "1a", 0.6313, 0.8503, 0.3888], ["C", "1a", 0.6794, 0.58, 0.5092], ["C", "1a", 0.6962, 0.886, 0.5155], ["C", "1a", 0.7181, 0.751, 0.5756], ["C", "1a", 0.9335, 0.6934, 1.0007], ["C", "1a", 0.9462, 0.731, 0.1297], ["C", "1a", 0.9611, 0.8275, 0.9364], ["C", "1a", 0.9806, 0.9025, 0.1938], ["H", "1a", 0.0649, 0.6069, 0.7144], ["H", "1a", 0.0842, 0.9924, 0.5048], ["H", "1a", 0.2545, 0.3811, 0.7216], ["H", "1a", 0.3008, 0.3852, 0.5672], ["H", "1a", 0.3251, 0.0531, 0.5741], ["H", "1a", 0.284, 0.9707, 0.7871], ["H", "1a", 0.2601, 0.8962, 0.4317], ["H", "1a", 0.3519, 0.2638, 1.0068], ["H", "1a", 0.3222, 0.6117, 0.0222], ["H", "1a", 0.3917, 0.5695, 0.6892], ["H", "1a", 0.4704, 0.538, 0.9126], ["H", "1a", 0.548, 0.1975, 0.7633], ["H", "1a", 0.5355, 0.6508, 0.2238], ["H", "1a", 0.5683, 0.7058, 0.0453], ["H", "1a", 0.6341, 0.0135, 0.7959], ["H", "1a", 0.6137, 0.9549, 0.3414], ["H", "1a", 0.659, 0.2018, 0.9147], ["H", "1a", 0.728, 0.0183, 0.5678], ["H", "1a", 0.7639, 0.7775, 0.6749], ["H", "1a", 0.9014, 0.5601, 0.9503], ["H", "1a", 0.9398, 0.3161, 0.4929], ["H", "1a", 0.923, 0.6267, 0.1801], ["H", "1a", 0.9529, 0.8004, 0.8361], ["H", "1a", 0.9845, 0.9325, 0.2939], ["O", "1a", 0.0221, 0.3209, 0.9798], ["O", "1a", 0.0856, 0.6072, 0.4228], ["O", "1a", 0.1911, 0.8158, 0.5942], ["O", "1a", 0.2338, 0.2446, 0.3618], ["O", "1a", 0.3546, 0.3596, 0.164], ["O", "1a", 0.4064, 0.7724, 0.9012], ["O", "1a", 0.4374, -0.021, 0.0742], ["O", "1a", 0.6009, 0.258, 0.5275], ["O", "1a", 0.7165, 0.4868, 0.7211], ["O", "1a", 0.714, 0.352, 0.1478], ["O", "1a", 0.8614, 0.2167, 0.3374], ["O", "1a", 0.9823, 0.0909, 0.7859], ["N", "1a", 0.2904, 0.1932, 0.9198], ["N", "1a", 0.9363, 0.3886, 0.5802], ["S", "1a", 0.0627, 0.1619, 0.9132], ["S", "1a", 0.7237, 0.4176, 0.5924], ["I", "1a", 0.0537, 0.2854, 0.2503], ["I", "1a", 0.5515, 0.2988, 0.2545]], "relaxed_in": "r²SCAN+rVV10", "starting_structure": "a measured one from the Crystallography Open Database"}, "ground_state": {"method": "r²SCAN+rVV10", "program": "our DFT code", "energy_above_hull_meV_per_atom": 380, "magnetic_order": "none"}, "notes_on_the_results": {"notes": ["What a shell has below the lowest energy that is counted, as in the 2s bands of N, O and F, is left out, so its count can be short. That limit may run through a band here, so the marks and centres of S 3p may depend on it.", "The remaining notes are on the crystal's structure and ground state.", "Its volume ends 7% smaller than in the measured structure from which it began. The calculation leaves out thermal and zero-point expansion."]}, "run_times": {"this_property": ["Our DFT code, r²SCAN+rVV10 single point with density of states (62 atoms, 48 k-points, 384-point k-mesh for the density of states): 6.3 min on 16 vCPUs (AMD EPYC)."]}}